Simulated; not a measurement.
{"formula": "GaSbO3", "space_group": "R-3", "property": "lattice thermal conductivity", "of": {"temperature_K": 300}, "method": {"name": "the phonons' Boltzmann equation with three-phonon, four-phonon and isotope scattering, and wave-like tunnelling between branches, on forces from r²SCAN+rVV10", "program": "The DFT code, phono3py 4.13 and FourPhonon 1.3, with our own scripts for the force constants", "known_error": "In our test of r²SCAN+rVV10 near 300 K on 14 crystals of layers or chains, and none of molecules, it was typically a factor of 1.4 from the measured value, and mostly too high."}, "notes": ["The conductivity is a mean over directions, for the perfect lattice as it is at 0 K, whether or not that survives to this temperature.", "The force constants were fitted to the forces in 142 randomly displaced supercells, with Born charges found by perturbation theory with r²SCAN.", "The strongest bonds set the cubic forces' share, which says little of a loosely held atom.", "The carriers' medians are weighted by the heat that each mode carries, and that of the free path needn't be the product of the other two. These medians follow whichever modes still carry the heat, so more scattering can raise them.", "Branches are counted from the lowest at each wavevector.", "The phonons' mesh has 1,089 wavevectors, and a listed mode's share of the heat is that of all its equivalent wavevectors together. The modes nearest Γ also stand for the longer waves that the mesh misses, so their shares, and those of the lowest frequencies, depend on the mesh.", "Tunnelling between branches is in the conductivity, and is left out of the shares of the heat and of the medians.", "The grains' walls are taken to scatter every phonon.", "The crystal is taken as perfectly ordered, and any mixing of its elements on one kind of site, as in a solid solution, would usually lower the conductivity, and greatly if their masses differ widely.", "Wavevectors q are in the reciprocal axes of the conventional cell.", "The values leave out spin–orbit coupling.", "The remaining notes are on the crystal's structure and ground state.", "The gap in r²SCAN+rVV10 is typically 20 to 30% too narrow, by our tests."], "caution": "Some of these results are doubtful; see the notes after them.", "values": {"conductivity_W_per_m_K": 21, "conductivity_by_axis_W_per_m_K": null, "isotopically_pure_conductivity_W_per_m_K": 22, "conductivity_in_100_nm_grains_W_per_m_K": 7.9, "frequency_below_which_heat_is_carried_in_100_nm_grains_cm-1": {"50%": 70, "90%": 210}, "percent_of_heat_by_the_lowest_three_branches_in_100_nm_grains": 77, "lattice_thermal_diffusivity_mm2_per_s": 9.9, "isochoric_heat_capacity_MJ_per_m3_K": 2.17, "heat_carriers": {"median_free_path_nm": 190, "median_speed_km_per_s": 3.2, "median_lifetime_ps": 54, "percent_of_heat_capacity_that_carries_half_the_heat": 0.84}, "frequency_below_which_heat_is_carried_cm-1": {"50%": 44, "90%": 131}, "percent_of_heat_by_frequency_cm-1": {"0 to 20": 8, "20 to 40": 19, "40 to 60": 37, "60 to 80": 17, "80 to 100": 3, "100 to 120": 3, "120 to 140": 3, "140 to 160": 1, "160 to 180": 2, "180 to 200": 1, "over 200": 5}, "percent_of_heat_by_branch": {"1": 20, "2": 26, "3": 44, "4": 1, "5": 0, "6": 0, "7 to 30": 8}, "modes_that_carry_the_most_heat": [{"branch": 3, "at": "q = (1/11, 0, 0)", "equivalent_wavevectors": 6, "frequency_cm-1": 41, "speed_km_per_s": 5.7, "lifetime_ps": 110, "percent_of_heat": 6.2}, {"branch": 3, "at": "q = (0, 1/11, 1/3)", "equivalent_wavevectors": 6, "frequency_cm-1": 42, "speed_km_per_s": 5.5, "lifetime_ps": 100, "percent_of_heat": 4.3}, {"branch": 3, "at": "q = (1/11, 0, 1/3)", "equivalent_wavevectors": 6, "frequency_cm-1": 42, "speed_km_per_s": 5.5, "lifetime_ps": 100, "percent_of_heat": 4.3}, {"branch": 2, "at": "q = (1/11, 0, 0)", "equivalent_wavevectors": 6, "frequency_cm-1": 24, "speed_km_per_s": 3.5, "lifetime_ps": 150, "percent_of_heat": 3.1}, {"branch": 3, "at": "q = (0, 0, 1/3)", "equivalent_wavevectors": 2, "frequency_cm-1": 12, "speed_km_per_s": 2.0, "lifetime_ps": 1300, "percent_of_heat": 2.4}, {"branch": 3, "at": "q = (1/11, 0, 2/3)", "equivalent_wavevectors": 6, "frequency_cm-1": 44, "speed_km_per_s": 5.1, "lifetime_ps": 81, "percent_of_heat": 2.3}, {"branch": 3, "at": "q = (0, 1/11, 2/3)", "equivalent_wavevectors": 6, "frequency_cm-1": 43, "speed_km_per_s": 5.1, "lifetime_ps": 79, "percent_of_heat": 2.2}, {"branch": 2, "at": "q = (0, 1/11, 1/3)", "equivalent_wavevectors": 6, "frequency_cm-1": 26, "speed_km_per_s": 3.4, "lifetime_ps": 140, "percent_of_heat": 2.2}], "heat_capacity_weighted_anharmonic_linewidth_percent_of_frequency": 1.3, "cubic_forces_at_classical_thermal_displacements_percent_of_harmonic": 15, "four_phonon_percent_of_heat_carrying_phonons_scattering": 3, "tunnelling_percent_of_conductivity": 1}, "structure": {"cell": {"a": 5.007, "c": 20.246}, "sites": [["Ga", "6c", 0, 0, 0.1667], ["Sb", "6c", 0, 0, 0.3995], ["O", "18f", 0.0004, 0.3464, 0.5537]], "relaxed_in": "r²SCAN+rVV10", "starting_structure": "a calculated one from the Open Quantum Materials Database"}, "ground_state": {"method": "r²SCAN+rVV10", "program": "dft", "energy_above_hull_meV_per_atom": 23, "magnetic_order": "none"}, "notes_on_the_results": {"notes": ["The values by direction aren't settled, since the mesh of phonons is too coarse for them.", "The conductivity would be 8% higher without four-phonon scattering, and 16% lower in the relaxation-time approximation.", "Our own correction for the longest sound waves, which phono3py's mesh samples poorly, gives 12% of the conductivity.", "By the fitted force constants, the lowest optical mode at Γ is 136 cm⁻¹, moving the atoms mostly perpendicular to c, with 90% of its kinetic energy on Sb; and the lowest mode of the waves that double the cell, at q = (0, 0, 3/2), is 25 cm⁻¹, moving the atoms mostly perpendicular to c, with 50% of its kinetic energy on Sb, 30% on Ga and 20% on O. Under 40 cm⁻¹ the fit can be off by tens of cm⁻¹, and can hide a weak instability. A mode can be low because its atoms are heavy, so these shares needn't show which atom is held most loosely.", "A separate calculation of its harmonic spectrum, by frozen waves, found no imaginary mode at its own wavevectors."]}, "run_times": {"this_property": ["Drawing of randomly displaced supercells: 2 s on 4 vCPUs (AMD EPYC).", "r²SCAN+rVV10 single point, 72 runs: from 9 s (30 atoms, 2×2×2 k-mesh) to 21 s (50 atoms, 4 k-points) on 4 vCPUs (AMD EPYC), summing to 16 min.", "r²SCAN+rVV10 single point, 74 runs: from 4 s (50 atoms, 6 k-points) to 12 s (50 atoms, 12 k-points) on 16 vCPUs (AMD EPYC), summing to 9.7 min.", "r²SCAN DFPT permittivity and Born charges with their ground state (10 atoms, 81 k-points, further k-points of its own for the field's response): 10 s on 16 vCPUs (AMD EPYC).", "phono3py and FourPhonon, phonon Boltzmann transport with three-phonon scattering and randomly sampled four-phonon processes, after a fit of force constants to given forces (10 atoms, 1,089 three-phonon q-points): 6.5 min on 16 vCPUs (AMD EPYC).", "Together these used 5.4 vCPU-hours."]}}